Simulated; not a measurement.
{"material": "amorphous Sn₆₇Ga₁₂W₁₁Zn₁₀ oxide", "family": "amorphous oxide semiconductors", "design": {"base": "Sn", "second": "Zn", "second_percent": 10, "third": "W", "third_percent": 11, "fourth": "Ga", "fourth_percent": 12}, "nominal_atomic_percent": {"Ga": 4.07, "O": 66.1, "Sn": 22.71, "W": 3.73, "Zn": 3.39}, "method": "One cell of this glass, which learned potentials quenched from the melt and DFT then relaxed. One cell's values scatter about the glass's. Springs kept the hot anions from pairing. So fast a quench leaves more disorder than a real glass has, and the composition may really crystallise or unmix. VASP then calculated the cells in r²SCAN+rVV10 at one k-point, without spin. A cell counts as relaxed if no force is over 0.15 eV/Å. A learned potential proposes how the ions follow a strain or a field, and directions in which it slides are pinned. That can leave one cell's modulus a fifth too high. The moduli are Voigt's averages, an upper bound. Neighbours are counted within 1.32 times the cation's usual distance to its three nearest anions, and their means are over the cations. The mean bond length averages each kind of bond's median. The formation energy is from the elements' crystals and molecules, whose runs had their own cutoff and k-meshes, with no correction. The electrons' responses are plain r²SCAN's. ε∞ is from our DFT code, by perturbation theory on a 3×3×3 mesh, with the cells as VASP had relaxed them. The ions' part of κ is VASP's, with Born charges from a finite field at one k-point. The spectrum is VASP's, of independent electrons on a 3×3×3 mesh, with the empty bands raised by HSE06's shift. Tauc's line is fitted where α is 30,000 to 200,000 per cm, and no gap is given where it ends well below the cells' lowest transitions. The index is at 633 nm, from our DFT code's ε∞, with that spectrum's dispersion.", "check_against_measurements": {"summary": "Against measurements on dense films and bulk glasses of oxides and oxynitrides, this method's mean error, and its root-mean-square error in a change, were: density 1% low and 5% (45 cases); Young's modulus 18% low and 21% (29 cases); index 1% high and 3% (34 cases); dielectric constant κ 3% low and 37% (76 cases); Tauc gap 13% low and 23% (31 cases, and 1 with no value). Over amorphous materials of all sorts, they were 1% high and 2% for 50 bond lengths, and 1% high and 13% for 53 coordination numbers. No formation energy or thermal conductivity was compared. Those cases had ε∞ from VASP's finite field at one k-point, so the index and κ with our DFT code's ε∞ haven't been compared with measurements.", "properties": {"density": {"bar": "met", "least_change_taken_as_resolved": "12%"}, "Young's modulus": {"bar": "missed, with an error in a change of 21% (23% among films), against a bar of 11% and 64% for predicting no change", "least_change_taken_as_resolved": "26%"}, "refractive index": {"bar": "missed, with an error in a change of 4.1% among films, against a bar of 3.5% and 19% for predicting no change", "least_change_taken_as_resolved": "7%"}, "dielectric constant κ": {"bar": "missed, with an error in a change of 37% (45% among films), against a bar of 15% and 90% for predicting no change", "least_change_taken_as_resolved": "57%"}, "mean bond length": {"bar": "missed, with an error in a change of 2.7% among films, against a bar of 2% and 22% for predicting no change", "least_change_taken_as_resolved": "4%"}, "mean coordination number": {"bar": "missed, with an error in a change of 13% (15% among films), against a bar of 10% and 69% for predicting no change", "least_change_taken_as_resolved": "17%"}}}, "atoms_in_the_cell": {"Ga": 4, "O": 67, "Sn": 23, "W": 4, "Zn": 3}, "density_g_per_cm3": 6.505, "youngs_modulus_gpa": 73.565, "mean_coordination": 5.529, "mean_bond_length_angstrom": 2.015, "formation_energy_ev_per_atom": -1.824, "static_dielectric_constant": 16.36, "refractive_index": 2.106, "tauc_gap_ev": 2.865, "bulk_modulus_gpa": 88.251, "shear_modulus_gpa": 27.025, "electronic_dielectric_constant": 4.234, "hse06_gap_between_levels_at_gamma_ev": 2.713, "failures": [], "structure_from_the_learned_potential": {"cubic_cell_side_angstrom": 10.899, "positions_angstrom": {"Ga": [[6.183, 5.457, 8.777], [8.868, 8.489, 7.296], [6.03, 8.86, 8.81], [2.411, 1.452, 3.972]], "O": [[1.399, 9.682, 1.607], [9.106, 9.796, 5.997], [4.269, 2.78, 7.784], [2.042, 4.146, 10.815], [6.43, 9.23, 10.585], [7.228, 2.949, 0.315], [3.065, 5.25, 8.03], [4.616, 9.737, 8.119], [1.387, 9.624, 9.795], [7.244, 9.131, 2.12], [2.186, 3.133, 3.057], [10.326, 5.8, 9.871], [9.022, 4.669, 6.285], [8.264, 4.969, 1.653], [1.62, 7.693, 3.171], [3.602, 1.668, 10.085], [9.962, 7.146, 4.463], [5.893, 0.486, 1.322], [2.438, 6.782, 5.66], [8.6, 0.551, 9.795], [1.511, 2.868, 8.683], [4.239, 2.076, 4.336], [8.097, 6.873, 7.303], [5.033, 4.538, 9.995], [9.667, 9.787, 0.415], [0.407, 1.195, 3.256], [2.339, 8.078, 7.968], [2.081, 2.966, 5.907], [3.691, 10.238, 0.072], [0.755, 8.791, 5.665], [5.886, 4.921, 7.026], [1.623, 7.238, 10.673], [5.226, 7.256, 6.044], [6.474, 9.73, 5.0], [9.477, 7.561, 1.603], [0.197, 0.047, 7.724], [7.429, 9.601, 7.853], [9.903, 9.8, 3.327], [8.339, 1.023, 4.762], [8.031, 1.873, 7.3], [7.196, 7.135, 4.331], [1.566, 0.315, 5.322], [4.364, 2.795, 1.303], [7.689, 4.491, 9.055], [4.189, 5.309, 1.895], [0.438, 5.741, 7.395], [3.183, 0.671, 2.308], [6.168, 1.223, 9.466], [10.331, 3.349, 1.242], [4.883, 8.057, 3.105], [0.844, 5.182, 4.62], [2.77, 0.488, 7.576], [10.489, 1.936, 5.889], [8.697, 1.007, 1.788], [4.046, 4.605, 5.076], [10.163, 8.525, 8.635], [0.398, 0.997, 10.882], [6.278, 3.706, 2.658], [6.518, 6.477, 0.45], [0.668, 5.522, 1.913], [6.89, 3.667, 5.104], [9.789, 3.038, 9.136], [5.613, 1.076, 6.473], [3.773, 7.812, 0.728], [9.416, 3.404, 3.699], [3.697, 9.392, 5.307], [5.458, 7.134, 8.803]], "Sn": [[7.806, 2.423, 9.283], [8.708, 2.854, 5.598], [1.185, 1.694, 7.11], [10.401, 10.471, 9.52], [4.631, 0.817, 8.312], [2.239, 9.664, 6.739], [9.849, 5.831, 0.888], [10.34, 0.121, 4.896], [3.334, 3.676, 9.332], [10.619, 0.084, 1.745], [0.405, 2.971, 10.4], [7.391, 0.121, 6.351], [5.707, 8.051, 1.226], [7.683, 10.578, 0.562], [0.74, 7.077, 8.841], [8.259, 2.988, 2.056], [7.325, 5.731, 5.83], [2.101, 4.895, 6.269], [8.656, 8.131, 3.261], [0.376, 3.903, 3.076], [4.187, 3.789, 3.2], [6.016, 4.625, 0.887], [5.147, 3.111, 6.006]], "W": [[0.908, 7.217, 4.637], [5.184, 8.524, 4.81], [2.343, 9.008, 0.281], [4.241, 1.052, 0.917]], "Zn": [[2.475, 5.812, 1.038], [3.937, 6.973, 7.595], [9.484, 4.93, 8.199]]}}, "structure_relaxed_by_dft": {"cubic_cell_side_angstrom": 10.857, "positions_angstrom": {"Ga": [[6.178, 5.47, 8.819], [8.871, 8.477, 7.257], [6.009, 8.83, 8.729], [2.413, 1.472, 4.014]], "O": [[1.429, 9.661, 1.578], [9.059, 9.747, 5.904], [4.166, 2.751, 7.741], [2.03, 4.148, 10.804], [6.428, 9.193, 10.504], [7.229, 2.937, 0.326], [3.001, 5.219, 8.03], [4.579, 9.698, 8.024], [1.423, 9.704, 9.726], [7.234, 9.058, 2.074], [2.222, 3.138, 3.041], [10.368, 5.647, 9.842], [8.944, 4.713, 6.253], [8.231, 4.982, 1.692], [1.63, 7.716, 3.243], [3.499, 1.634, 10.061], [9.917, 7.097, 4.451], [5.89, 0.482, 1.362], [2.473, 6.718, 5.679], [8.508, 0.546, 9.774], [1.477, 2.903, 8.621], [4.259, 2.044, 4.332], [8.018, 6.892, 7.304], [5.008, 4.495, 9.971], [9.643, 9.758, 0.424], [0.407, 1.272, 3.243], [2.369, 8.032, 8.001], [2.061, 2.871, 5.844], [3.774, 10.148, 0.103], [0.744, 8.676, 5.775], [5.856, 4.853, 7.08], [1.531, 7.256, 10.634], [5.287, 7.148, 5.98], [6.44, 9.719, 4.933], [9.478, 7.543, 1.563], [0.045, 0.098, 7.689], [7.418, 9.601, 7.803], [9.908, 9.78, 3.297], [8.288, 1.059, 4.718], [7.947, 1.899, 7.253], [7.159, 7.165, 4.309], [1.543, 0.248, 5.279], [4.387, 2.812, 1.269], [7.688, 4.496, 9.072], [4.218, 5.31, 1.931], [0.408, 5.717, 7.302], [3.161, 0.704, 2.285], [6.058, 1.295, 9.468], [10.277, 3.361, 1.235], [4.884, 8.023, 3.015], [0.857, 5.125, 4.62], [2.691, 0.448, 7.567], [10.436, 1.97, 5.854], [8.688, 1.013, 1.805], [4.016, 4.567, 5.088], [10.144, 8.473, 8.625], [0.37, 1.052, 10.83], [6.28, 3.662, 2.676], [6.505, 6.406, 0.361], [0.687, 5.513, 1.943], [6.834, 3.702, 5.083], [9.738, 2.972, 9.043], [5.566, 1.065, 6.468], [3.734, 7.693, 0.639], [9.39, 3.423, 3.699], [3.719, 9.252, 5.264], [5.401, 7.121, 8.752]], "Sn": [[7.751, 2.418, 9.249], [8.658, 2.893, 5.575], [1.131, 1.666, 7.107], [10.334, 10.458, 9.496], [4.557, 0.812, 8.297], [2.31, 9.565, 6.699], [9.833, 5.793, 0.894], [10.283, 0.163, 4.858], [3.308, 3.652, 9.328], [10.618, 0.119, 1.731], [0.371, 3.029, 10.333], [7.349, 0.138, 6.295], [5.678, 7.989, 1.127], [7.655, 10.535, 0.6], [0.751, 7.003, 8.776], [8.232, 2.985, 2.075], [7.216, 5.755, 5.844], [2.116, 4.81, 6.241], [8.658, 8.109, 3.226], [0.4, 3.862, 3.065], [4.204, 3.762, 3.202], [5.989, 4.569, 0.896], [5.135, 3.087, 6.016]], "W": [[0.903, 7.156, 4.678], [5.235, 8.431, 4.725], [2.34, 8.987, 0.222], [4.239, 1.05, 0.907]], "Zn": [[2.495, 5.832, 1.058], [3.926, 6.888, 7.499], [9.441, 4.897, 8.154]]}}, "run_times": ["r²SCAN response to a field in our DFT code, 4 runs (99 to 103 atoms): 30 to 37 s each on one H100."]}